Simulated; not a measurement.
{"formula": "ZnInGaO4", "space_group": "R3m", "property": "point defect", "of": {"defect": "Rh on In's site"}, "method": {"name": "r²SCAN supercell at one k-point, searched from several starting structures in PBEsol, corrected for its size, and set against HSE06's band edges, with the energies of the states that are stable or nearly so from a larger supercell of 175 atoms", "program": "VASP 6.6.1, with our DFT code for the band edges and the permittivity, and pydefect 0.10.1 for the correction", "known_error": "Twenty-nine levels of Ti to Cu, nearly all in tetrahedral semiconductors, were 0.2 eV from measured ones on average, but both in gaps of over 3.5 eV were 0.8 too high; formation energies were 0.5 eV off for Schottky and Frenkel pairs, nearly all in halides, and a like calculation of neutral oxygen vacancies was 0.8 eV off; those tests had no larger supercell and no 4d or 5d guest."}, "notes": ["Charges from +4 to −2 were calculated, in a supercell of 63 atoms whose images lie 9.9 Å apart. There, at one mean-value k-point, away from Γ, VASP relaxed 39 defect structures with PBEsol, and then, with r²SCAN, the best at each charge that the defect held. A relaxation stops, often at its first step in the second functional, once it is predicted to gain under 4 meV more in the first or 8 meV in the second, and that gain is counted. One that runs out of steps may have up to 50 meV left. The size correction (after Kumagai and Oba) uses a static permittivity of 9.4 to 13.0 by axis.", "Where Rh has a partly filled d or f shell, its levels are less sure, since r²SCAN misplaces such a shell.", "The remaining notes are on the crystal's structure and ground state.", "The gap of an oxide of Zn, Cd, In or tetravalent Sn in r²SCAN is often half the real one."], "caution": "Some of these results are doubtful; see the notes after them.", "values": {"host_band_gap_eV": 3.01, "stable_charges": [2, 1, 0], "transition_levels": [{"charges": "+2/+1", "above_valence_band_eV": 0.58, "below_conduction_band_eV": 2.43}, {"charges": "+1/0", "above_valence_band_eV": 1.37, "below_conduction_band_eV": 1.64}], "formation_energy_with_fermi_level_at_valence_band_top_eV": {"+3": -0.9, "+2": -1.79, "+1": -1.21, "0": 0.15}, "formation_energy_with_fermi_level_in_mid_gap_eV": 0.15, "growth_for_these_energies": {"favours_the_defect": "most", "chemical_potentials_from_elements_at_0_K_eV": {"Rh": -0.72, "In": -2.98}, "in_equilibrium_with": ["the phases into which the crystal would decompose, in its place", "solid In₂O₃ from the Materials Project", "solid ZnO from the Materials Project", "solid ZnRh₂O₄ from the Materials Project"]}, "unpaired_electrons": {"+2": 2, "+1": 1, "0": 0}, "capture_of_a_carrier": {"charge_before": 1, "captures": "electron", "zero_phonon_line_eV": 1.64, "relaxation_energy_eV": 0.63, "mean_phonon_energy_meV": 62, "huang_rhys_factor": 10.1, "classical_barrier_to_nonradiative_capture_eV": 0.41, "emission_peak_if_radiative_eV": 1.01, "emission_width_at_300_K_eV": 0.51}}, "structure": {"cell": {"a": 3.311, "c": 25.764}, "sites": [["Zn", "3a", 0, 0, 0], ["In", "3a", 0, 0, 0.2157], ["Ga", "3a", 0, 0, 0.4316], ["O", "3a", 0, 0, 0.0977], ["O", "3a", 0, 0, 0.3553], ["O", "3a", 0, 0, 0.5074], ["O", "3a", 0, 0, 0.9235]], "relaxed_in": "r²SCAN", "starting_structure": "a calculated one from the Materials Project"}, "ground_state": {"method": "r²SCAN", "program": "our DFT code", "energy_above_hull_meV_per_atom": 22, "magnetic_order": "none"}, "notes_on_the_results": {"notes": ["Aligned by the mean electrostatic potential, HSE06's valence-band top lies 0.96 eV below r²SCAN's, and its conduction-band bottom 0.29 eV above r²SCAN's, whose gap is 1.76 eV with the supercell's settings. Unless it is said below, a deep level stays put while those edges move, so its depth changes by that edge's shift.", "With r²SCAN, VASP also relaxed the states that are stable or nearly so in a larger supercell, of 175 atoms whose images lie 12.8 Å apart, and corrected them likewise. That changed their energies by −0.06 eV at +2, −0.03 eV at +1 and −0.04 eV at 0. The results include those changes, while the structures, the relaxation that follows a capture and any other state's energy are the first cell's. Counting from the valence-band top, the first cell alone gave (+2/+1) at 0.55 eV; (+1/0) at 1.37 eV.", "At a charge of 0, it has 6 O at 2.09 Å, where In had 6 O at 2.19 Å. At a charge of +1, with one unpaired electron and 70% of the atoms' spin on one Rh, it has 6 O at 2.02 to 2.08 Å, where In had 6 O at 2.19 Å. At a charge of +2, with two unpaired electrons and 59% of the atoms' spin on one Rh, it has 6 O at 1.99 to 2.02 Å, where In had 6 O at 2.19 Å.", "These energies put the crystal 22 meV per atom above its competing phases of other formulas, which is within the functional's error, so it is taken as level with them, which narrows the chemical potentials' range or fixes them.", "At a charge of +1 the defect can capture an electron from the conduction-band bottom, which frees 1.64 eV. The atoms then move, by 1.1 amu^½ Å in mass-weighted distance, and give 0.63 eV to phonons, so the emission peaks at 1.01 eV. Of that relaxation, 0.31 eV is the correction for the cell's size, mostly for the ions' polarisation beyond it. The motion and its forces are only those within the cell. By the forces that set off that motion, the phonons' mean energy is 62 meV, and so the Huang–Rhys factor is 10. That makes the band 0.47 eV wide at half its height in the cold, and 0.51 eV at 300 K. The two states' parabolas cross 0.41 eV up, which is the classical barrier to capture without light. Any error in HSE06's gap passes into these energies. Stiff modes rule the phonons' mean energy, so the Huang–Rhys factor is a lower bound. This isn't the light of a transition within Rh's own d or f shells, which wasn't calculated. In our tests in GaN, this method's emission peaks were 0.15 to 0.9 eV too low.", "With the Fermi level at the valence-band top, the formation energy is 1.07 eV at a charge of +4. By these runs that charge is never stable, and in a larger cell the defect may not keep it.", "O₂ is taken as no richer than at 1000 K and 1 bar, and all else is at 0 K. With the Fermi level less than 1.21 eV above the valence-band top its energy is below zero, so it would form until it had pushed the Fermi level back.", "At a charge of +3, where it isn't stable, the last carriers may be the band's own, which only so small a cell holds near the defect. The level (+2/+1) lies inside r²SCAN's own valence band, and would leave the gap if it moved with that edge to HSE06's. Each charge's spin was chosen at a k-point that splits degenerate levels, and in PBEsol unless another came close there, so a higher one may be the true one. An electron that might trap itself beside it wasn't sought. Only the nearest neighbours are listed, so longer bonds may be left out. HSE06 often makes so wide a gap too narrow, by a few tenths of an eV or, in the widest, by over 2 eV, so levels may lie further from one edge or both than is given, and one just inside the true gap may be missed. The edges' error also passes into the formation energies of charged states, and of those with a shallow or localised carrier.", "The functionals r²SCAN, HSE06 and DD-RSH-CAM agree that this defect can turn positive (a donor level), but not on its charges: in r²SCAN and HSE06 it is stable at a charge of +2, +1 and 0; in DD-RSH-CAM at +4, +1 and 0. A level counts here however deep it is, and needn't dope the crystal. In HSE06 a state at a disputed charge isn't counted, so that difference may not be real. Further charges may be stable in DD-RSH-CAM. Of the levels that can be compared, (+2/+1) differs most: r²SCAN and HSE06 put it 19% and 1% of the way up their gaps, and differ by 18% of the gap. These results aren't independent: each hybrid starts from r²SCAN's structures and spins and tries no other charge, and r²SCAN takes HSE06's band edges.", "Across a series of dopants on In's site in this crystal, r²SCAN, HSE06 and DD-RSH-CAM only partly agree on the trend of the levels that all three give as values. Among 10 dopants, 23 pairs of those levels have the same charges and lie at least 5% of the gap apart in some functional, and all three put 18 of these pairs in the same order. That leaves out any level that one of them doesn't settle, on which they may agree less. On whether a dopant can turn positive, negative, both or neither anywhere in the gap, they agree for 10 of the 11 whose stable charges all three give."]}, "run_times": {"this_property": ["Our DFT code, r²SCAN single point (7 atoms, 121 k-points): 4 s on 4 vCPUs (AMD EPYC).", "Our DFT code, HSE06 single point with band energies (7 atoms, 121 k-points, bands at 3 k-points): 31 s on 16 vCPUs (AMD EPYC).", "Our DFT code, r²SCAN single point with band energies (7 atoms, 432 k-points, bands at 4 k-points): 5 s on 4 vCPUs (AMD EPYC).", "Our DFT code, r²SCAN DFPT Γ-point phonons, permittivity and Born charges with their ground state (7 atoms, 256 k-points, further k-points of its own for the field's response): 15 s on 16 vCPUs (AMD EPYC).", "pydefect, finite-size charge corrections, 44 runs: 2 to 3 s each on 4 vCPUs, summing to 1.8 min.", "Its runs, timed or not, include those on the perfect crystal, and any on an element, but not those behind its hull of competing phases."]}}